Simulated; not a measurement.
{"material": "amorphous SiO₂/largely crystalline HfO₂ with an oxide layer of 75% Na and 25% Ta", "family": "dipole layers between amorphous silica and largely crystalline hafnia", "design": {"dopant": "Na", "codopant": "Ta", "share": 25}, "added_cations_1e14_per_cm2": {"Na": 5.44, "Ta": 1.81}, "method": "Learned potentials made this structure. NEP89 quenched the two films, and PET-MAD relaxed them, and then, with every mass set to 25 u, melted the middle of the stack at 5000 K, held it at 3200 K for 4.5 ps, cooled it to 1400 K in 9 ps and then to 100 K, and relaxed it. r²SCAN at 500 eV (PAW, Γ point, dipole correction) then relaxed it for up to 12 steps, towards 0.12 eV/Å. Atoms tagged 0 stayed where the potentials put them, and those tagged 2 moved as one body. The undoped stacks' and crystalline oxides' values were calculated beforehand in the DFT code, with the same PAW files. A threshold shift is the vacuum step of a blank, which is the same stack with a layer of HfO₂, less this stack's.", "check_against_measurements": "This method missed its check: for six elements, differences between mean shifts were 0.32 V off, where 0.25 was allowed and predicting no change gives 0.44. That supports a large change's direction, and not its size. The other quantities are unchecked. No measured shift was compared for Na.", "limits": "There is no silicon channel, gate metal or fixed charge, and the layer was put at the interface by hand. The potentials have no explicit long-range electrostatics. PET-MAD's energies favour large dipoles more than r²SCAN's do, so it probably exaggerates differences between layers. The slab's free faces can set its gap. The melt's height is fixed by an assumed volume for each oxide, which the added thickness mostly repeats.", "note": "This is one small glass. Its step scatters from glass to glass by 0.6 to 1.2 V, depending on the layer, so only the mean of many is a prediction. A state's shares are as the DFT code divides it among the atoms, and another division would give other shares.", "zero_of_the_shifts": "The blank only adds HfO₂ to HfO₂, which should shift nothing, yet its vacuum step lies 0.26 ± 0.05 V from that of the stack with no layer, for an unknown cause. So the zero of these shifts is unsure by about that much, and those from the blank were mostly more negative than the measured ones.", "threshold_shift_of_all_cells_V": {"mean": -1.334, "standard_error": 0.088, "cells": 127, "mean_from_the_stack_with_no_layer": -1.066}, "r2SCAN": {"vacuum_step_hafnia_less_silica_eV": 2.482, "slab_gap_eV": 1.905, "highest_filled_state_shares": {"Si": 0.0, "O": 0.95, "Hf": 0.04, "Na": 0.0, "Ta": 0.0}, "lowest_empty_state_shares": {"Si": 0.26, "O": 0.7, "Hf": 0.0, "Na": 0.04, "Ta": 0.0}, "threshold_shift_V": -3.875, "largest_force_left_eV_per_angstrom": 0.074, "dopants": {"Na": {"effective_coordination_number": 4.71, "oxygen_bond_angstrom": 2.366, "share_of_its_oxygens_on_Si": 0.33, "share_of_its_oxygens_on_Hf": 0.63}, "Ta": {"effective_coordination_number": 3.99, "oxygen_bond_angstrom": 1.884, "share_of_its_oxygens_on_Si": 0.33, "share_of_its_oxygens_on_Hf": 0.44}}, "Si_O_Si_bridges": 45, "oxygens_on_one_Si": 6, "O_O_bonds": 0}, "structure_from_the_learned_potentials": {"cell_angstrom": [10.5, 10.5, 29.0], "elements": "Si O O O O O O O O O Si Si O Si O O O O O Si O O Si Si Si O O Si O O O O O Si Si Si Si O O O Si O Si O O Si O Si O O O O O O O Si Si O O Si O Si Si O O Si O O O O O Si Hf Hf O Hf Hf O O O Hf O Hf O O O O O O O O O O O Hf Hf O O O O O O O O O O O Hf O O O Hf O Hf Hf O Hf O O Hf O Hf Hf O O Hf O O Hf O O Hf Hf O Hf O O O Hf O Hf O O Hf O Na Na O O O O O Ta Na Na O Na Na O Ta", "tags": "0100100000001111101000011001101000111101010101101010101100100110000111101112121222122222222111221122211212211212121112121222111221112121111212211111111111111111", "positions_angstrom": [[1.001, 0.464, 6.483], [0.811, 9.203, 10.122], [0.733, 9.462, 5.856], [10.414, 1.648, 6.141], [2.755, 8.565, 11.75], [9.079, 9.995, 8.82], [3.467, 5.588, 7.695], [7.79, 6.24, 5.495], [2.524, 7.428, 5.87], [0.857, 7.606, 7.808], [3.625, 1.691, 6.946], [9.263, 5.832, 6.077], [9.685, 1.714, 12.881], [4.136, 9.423, 11.869], [6.829, 1.29, 12.757], [6.864, 3.873, 12.054], [7.116, 6.507, 11.866], [1.061, 4.887, 8.044], [3.531, 3.85, 12.56], [0.24, 6.236, 8.437], [2.949, 3.075, 7.433], [9.174, 3.035, 8.174], [0.988, 7.881, 6.205], [7.808, 5.083, 11.507], [2.315, 3.88, 11.489], [4.939, 6.402, 5.546], [7.831, 2.153, 6.117], [0.382, 1.352, 11.921], [0.074, 6.416, 10.004], [4.55, 7.909, 7.627], [5.311, 1.932, 10.579], [6.599, 3.22, 8.174], [0.977, 0.293, 8.088], [2.572, 4.368, 8.307], [6.693, 2.302, 11.523], [0.028, 10.42, 9.355], [0.145, 6.117, 11.599], [7.43, 8.928, 10.649], [10.41, 6.859, 5.485], [5.353, 8.405, 12.227], [3.802, 6.824, 6.662], [7.84, 2.275, 10.34], [9.294, 2.764, 6.551], [7.958, 4.828, 9.892], [5.089, 1.95, 6.279], [6.408, 7.766, 11.193], [2.777, 4.07, 9.906], [7.906, 3.385, 9.151], [1.514, 2.487, 11.692], [3.947, 0.714, 8.18], [2.274, 2.408, 14.505], [9.305, 6.053, 7.702], [10.387, 1.111, 10.389], [6.349, 5.993, 7.657], [1.414, 5.175, 11.872], [3.54, 3.405, 14.147], [7.565, 9.588, 9.15], [6.233, 4.165, 5.72], [0.357, 7.626, 12.245], [6.339, 5.727, 6.05], [6.504, 0.295, 8.925], [5.041, 0.728, 9.505], [1.176, 8.929, 11.7], [2.498, 0.951, 6.035], [7.126, 8.416, 8.131], [6.422, 2.822, 6.587], [9.533, 4.225, 5.825], [9.319, 5.324, 12.08], [5.555, 7.218, 9.916], [4.94, 2.657, 14.486], [4.353, 9.997, 10.34], [5.906, 7.376, 8.362], [1.696, 3.071, 19.374], [8.802, 3.049, 19.339], [1.246, 1.988, 17.223], [8.828, 7.14, 23.086], [5.37, 8.19, 19.434], [1.824, 8.394, 21.502], [5.499, 1.574, 17.701], [1.827, 0.419, 21.697], [3.576, 9.806, 21.986], [5.326, 8.394, 21.504], [7.054, 5.666, 18.314], [0.08, 5.99, 23.51], [3.576, 3.183, 23.457], [8.827, 5.667, 21.7], [0.077, 8.43, 23.459], [5.325, 3.143, 21.501], [7.072, 3.182, 23.456], [7.076, 8.432, 23.462], [3.578, 0.743, 23.51], [0.089, 9.617, 19.787], [3.556, 4.296, 19.874], [3.918, 0.031, 15.847], [3.577, 4.555, 21.986], [0.077, 9.805, 21.988], [5.333, 6.847, 17.794], [3.222, 4.541, 15.267], [0.077, 3.182, 23.455], [7.076, 0.743, 23.515], [1.827, 3.145, 21.501], [8.813, 9.61, 17.911], [0.051, 4.251, 19.82], [3.577, 5.992, 23.513], [1.836, 9.893, 17.813], [8.826, 8.394, 21.504], [5.328, 0.418, 21.696], [10.474, 0.403, 18.114], [8.185, 2.623, 15.174], [5.326, 5.669, 21.697], [3.617, 7.031, 19.804], [7.076, 9.805, 21.99], [6.985, 10.49, 15.041], [1.828, 7.139, 23.084], [5.281, 2.937, 19.353], [7.018, 4.321, 19.913], [7.118, 0.39, 18.326], [8.826, 0.418, 21.701], [7.088, 7.039, 19.797], [5.327, 1.89, 23.084], [8.396, 7.003, 17.613], [8.826, 1.89, 23.086], [5.326, 7.14, 23.086], [7.075, 5.993, 23.51], [4.077, 0.034, 12.986], [5.2, 0.698, 14.497], [3.428, 1.847, 19.172], [0.077, 0.742, 23.511], [1.828, 1.892, 23.084], [0.169, 7.156, 19.246], [0.139, 1.758, 19.57], [3.783, 0.251, 17.957], [7.075, 4.556, 21.986], [5.457, 9.529, 17.866], [0.078, 4.555, 21.985], [8.408, 4.265, 17.823], [7.059, 9.581, 19.876], [0.189, 4.369, 15.613], [8.912, 8.105, 19.311], [1.829, 5.67, 21.694], [1.851, 8.238, 19.231], [3.573, 8.433, 23.456], [8.826, 3.144, 21.502], [3.654, 5.719, 18.297], [5.328, 4.356, 17.907], [10.316, 5.635, 17.596], [6.454, 3.289, 16.252], [8.747, 1.574, 17.881], [9.806, 0.206, 15.388], [0.959, 10.36, 12.45], [2.469, 7.181, 17.564], [3.659, 9.596, 19.729], [1.631, 3.51, 16.08], [4.107, 8.14, 16.231], [8.45, 8.677, 15.948], [7.026, 1.821, 19.726], [1.637, 0.277, 15.108], [2.81, 9.071, 8.83], [2.078, 4.393, 17.776], [8.527, 1.113, 14.384]]}, "structure_after_r2SCAN": {"cell_angstrom": [10.5, 10.5, 29.0], "elements": "Si O O O O O O O O O Si Si O Si O O O O O Si O O Si Si Si O O Si O O O O O Si Si Si Si O O O Si O Si O O Si O Si O O O O O O O Si Si O O Si O Si Si O O Si O O O O O Si Hf Hf O Hf Hf O O O Hf O Hf O O O O O O O O O O O Hf Hf O O O O O O O O O O O Hf O O O Hf O Hf Hf O Hf O O Hf O Hf Hf O O Hf O O Hf O O Hf Hf O Hf O O O Hf O Hf O O Hf O Na Na O O O O O Ta Na Na O Na Na O Ta", "tags": "0100100000001111101000011001101000111101010101101010101100100110000111101112121222122222222111221122211212211212121112121222111221112121111212211111111111111111", "positions_angstrom": [[1.001, 0.464, 6.483], [0.835, 9.254, 10.142], [0.733, 9.462, 5.856], [10.414, 1.648, 6.141], [2.75, 8.723, 11.852], [9.079, 9.995, 8.82], [3.467, 5.588, 7.695], [7.79, 6.24, 5.495], [2.524, 7.428, 5.87], [0.857, 7.606, 7.808], [3.625, 1.691, 6.946], [9.263, 5.832, 6.077], [9.636, 1.905, 12.754], [4.164, 9.541, 11.941], [6.819, 1.438, 12.75], [6.798, 3.957, 11.957], [7.107, 6.555, 11.834], [1.061, 4.887, 8.044], [3.61, 4.095, 12.375], [0.24, 6.236, 8.437], [2.949, 3.075, 7.433], [9.174, 3.035, 8.174], [0.988, 7.881, 6.205], [7.795, 5.136, 11.47], [2.315, 3.946, 11.446], [4.939, 6.402, 5.546], [7.831, 2.153, 6.117], [0.356, 1.459, 11.872], [0.056, 6.462, 9.99], [4.55, 7.909, 7.627], [5.292, 1.981, 10.531], [6.599, 3.22, 8.174], [0.977, 0.293, 8.088], [2.572, 4.368, 8.307], [6.649, 2.384, 11.482], [0.028, 10.44, 9.364], [0.124, 6.175, 11.601], [7.411, 8.953, 10.648], [10.41, 6.859, 5.485], [5.332, 8.445, 12.237], [3.802, 6.824, 6.662], [7.823, 2.288, 10.33], [9.294, 2.764, 6.551], [7.97, 4.845, 9.853], [5.089, 1.95, 6.279], [6.371, 7.806, 11.198], [2.782, 4.096, 9.869], [7.906, 3.385, 9.151], [1.562, 2.52, 11.625], [3.947, 0.714, 8.18], [2.209, 2.965, 14.319], [9.305, 6.053, 7.702], [10.387, 1.18, 10.33], [6.349, 5.993, 7.657], [1.374, 5.21, 11.815], [3.527, 3.882, 14.018], [7.565, 9.588, 9.15], [6.233, 4.165, 5.72], [0.35, 7.689, 12.221], [6.339, 5.727, 6.05], [6.504, 0.295, 8.925], [5.042, 0.738, 9.508], [1.163, 9.021, 11.747], [2.498, 0.951, 6.035], [7.126, 8.416, 8.131], [6.422, 2.822, 6.587], [9.533, 4.225, 5.825], [9.294, 5.379, 12.046], [5.538, 7.244, 9.908], [4.92, 3.135, 14.368], [4.366, 10.026, 10.362], [5.906, 7.376, 8.362], [1.4, 3.871, 19.117], [8.517, 3.793, 19.028], [0.928, 2.722, 16.792], [8.54, 7.945, 22.785], [5.107, 8.946, 19.163], [1.536, 9.2, 21.2], [5.185, 2.295, 17.351], [1.54, 1.225, 21.395], [3.289, 10.612, 21.684], [5.039, 9.2, 21.202], [6.775, 6.422, 18.031], [-0.208, 6.796, 23.208], [3.289, 3.989, 23.155], [8.539, 6.473, 21.398], [-0.211, 9.235, 23.157], [5.037, 3.949, 21.199], [6.785, 3.988, 23.154], [6.788, 9.238, 23.16], [3.29, 1.549, 23.209], [-0.19, 10.388, 19.477], [3.274, 5.085, 19.568], [3.614, 0.615, 15.642], [3.289, 5.36, 21.684], [-0.211, 10.61, 21.686], [5.061, 7.594, 17.506], [3.165, 5.14, 14.953], [-0.21, 3.987, 23.153], [6.788, 1.548, 23.213], [1.54, 3.95, 21.199], [8.526, 10.334, 17.653], [-0.234, 5.04, 19.493], [3.29, 6.798, 23.211], [1.555, 10.647, 17.516], [8.538, 9.2, 21.202], [5.041, 1.224, 21.394], [10.167, 1.141, 17.772], [8.177, 3.315, 14.764], [5.038, 6.474, 21.395], [3.335, 7.818, 19.505], [6.789, 10.611, 21.688], [6.88, 11.219, 15.265], [1.541, 7.945, 22.782], [4.999, 3.701, 19.045], [6.747, 5.092, 19.606], [6.827, 1.107, 17.981], [8.538, 1.224, 21.399], [6.808, 7.804, 19.508], [5.04, 2.696, 22.782], [8.169, 7.709, 17.361], [8.539, 2.696, 22.784], [5.038, 7.946, 22.784], [6.787, 6.799, 23.208], [4.22, 0.204, 12.984], [5.079, 1.189, 14.552], [3.128, 2.64, 18.863], [-0.21, 1.548, 23.209], [1.54, 2.697, 22.782], [-0.106, 7.911, 19.005], [-0.133, 2.547, 19.191], [3.476, 0.993, 17.751], [6.788, 5.361, 21.684], [5.154, 10.257, 17.59], [-0.21, 5.361, 21.683], [8.109, 4.987, 17.491], [6.766, 10.358, 19.574], [0.089, 5.161, 15.159], [8.641, 8.861, 19.064], [1.542, 6.475, 21.392], [1.548, 8.998, 18.964], [3.285, 9.239, 23.154], [8.538, 3.95, 21.2], [3.385, 6.484, 18.022], [5.064, 5.09, 17.592], [10.087, 6.365, 17.34], [6.518, 3.943, 16.084], [8.443, 2.321, 17.538], [9.693, 0.828, 15.403], [0.864, 10.461, 12.441], [2.146, 7.897, 17.284], [3.37, 10.379, 19.46], [1.449, 4.24, 15.765], [3.784, 8.833, 16.028], [8.326, 9.235, 15.797], [6.728, 2.589, 19.356], [1.443, 0.942, 15.12], [2.836, 9.061, 8.926], [1.838, 5.122, 17.446], [8.418, 1.655, 14.334]]}, "run_times": ["melt and quench of 2 cells with the learned potential PET-MAD, 64 runs (160 atoms): 1,994 to 6,026 s each on 4 vCPUs (AMD EPYC, Intel Xeon).", "r²SCAN relaxation, 127 runs (160 atoms): 106 to 1,113 s each on 16 vCPUs (AMD EPYC, Intel Xeon).", "HSE06 single point, 4 runs (160 atoms): 590 to 739 s each on 16 vCPUs (AMD EPYC, Intel Xeon)."]}